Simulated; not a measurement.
{"material": "amorphous C₈₁H₁₉ at 3.125 g/cm³", "nominal_atomic_percent": {"C": 81.0, "H": 19.0}, "how_its_cells_were_made": "Learned potentials (NEPs) cooled 6 melts of about 116 atoms (starting temperature 4000 K) at 8.8 to 35 K/ps, at the stated density. Of several coolings of each, the amorphous one of lowest energy was annealed by the learned potential PET-MAD. The amorphous ones were 4 from NEP89. VASP, in r²SCAN+rVV10 without spin, then relaxed each glass's atoms at 0 K. Springs hindered gas molecules from forming while it was hot. The density is an input. So fast a quench leaves far more dangling bonds than a real film has, and the composition may really crystallise or unmix.", "cells": 4, "density": {"method": "It's an input.", "g_per_cm3": 3.12}, "pressure": {"method": "The static pressure at that density, in r²SCAN+rVV10 by our DFT code.", "known_error": "It was within 1.5 GPa of VASP's in 19 films. It depends on the quench, and isn't a prediction of a deposited film's stress.", "caution": "Some of these results are doubtful; see the notes after them.", "gpa": 36.6, "notes_on_the_results": {"caution": ["At this density the quenched network is strongly compressed, so the values below aren't those of a film that is free of stress."]}}, "thermal_conductivity": {"method": "Calculated by the harmonic theory of Allen and Feldman, in r²SCAN+rVV10 without spin, by our plane-wave PAW DFT code. That relaxed each cell's atoms again at its volume, to 0.003 eV/Å, and found its force constants by perturbation theory, at 500 eV and the k-point (¼, ¼, ¼). They were interpolated to 4×4×4 wavevectors. The long-ranged forces of the Born charges are left out in every cell, where the filled and empty levels at that k-point, which may be a defect's, lie within 0.5 eV, and the levels there are smeared by 0.05 eV. A mode's diffusivity sums its couplings to the others by the heat flux, and we gave that sum's delta function a Gaussian's standard deviation of 3.1 meV, which is four spacings of the lower half of the modes. The modes have Bose–Einstein statistics, and the structure is frozen at every temperature. Anharmonicity, the long free paths of sound waves, any electrons' heat and a film's interfaces are left out.", "known_error": "It failed its check, and can read far too low. For 17 films of silicon nitride, silicon and carbon at room temperature, it gave a median 0.7 of the measured value, and 0.4 to 1.0 for eight in ten. It told them apart no better than one constant does. Hydrogenated silicon came out at a third of the measured value, and a bulk diamond-like carbon at under a tenth. Three carbon films read 0.8 to 1.5 at room temperature, and 0.4 to 0.9 at 100 K.", "numerical_tests": "In tests on ten networks' cells, more k-points moved the value at 300 K by 1% or less, and the Born charges' forces by up to 3%. Twice the atoms raised silicon's by 11%. VASP's force constants, with our own sum, agreed within about 1% in one cell.", "cautions": ["Some of these results are doubtful; see the notes after them."], "at_300_k_w_per_m_k": 2.17, "its_standard_error_over_the_cells": 0.04, "by_cell_at_300_k_w_per_m_k": {"1": 2.23, "2": 2.14, "3": 2.23, "4": 2.08}, "thermal_diffusivity_at_300_k_mm2_per_s": 1.11, "by_temperature_w_per_m_k": {"100 K": 0.437, "150 K": 0.87, "200 K": 1.33, "250 K": 1.77, "300 K": 2.17, "400 K": 2.79, "500 K": 3.23, "600 K": 3.53}, "notes_on_the_results": {"cautions": ["In every cell, halving or doubling the Gaussian changes the value at 300 K by 15 to 19%.", "In every cell, halving or doubling the Gaussian changes the value at 100 K by 45 to 55%."]}}, "minimum_thermal_conductivity": {"method": "Cahill and Pohl's formula, for comparison, with the speeds of sound from Voigt's averages of VASP's r²SCAN+rVV10 elastic constants. For those a learned potential proposed how the ions follow a strain.", "known_error": "For 17 films, the value at 300 K was a median 0.75 of the measured one, and 0.55 to 1.5 for eight in ten. It told them apart no better than one constant does.", "longitudinal_and_transverse_speeds_km_per_s": [16.2, 9.91], "at_300_k_w_per_m_k": 1.9, "at_high_temperature_w_per_m_k": 6.6}, "thermodynamics": {"method": "Our harmonic sums over the same r²SCAN+rVV10 modes of our DFT code, at constant volume.", "known_error": "They weren't checked against measurements. They leave out anharmonicity, expansion, the glass transition and the configurational entropy.", "heat_capacity_j_per_g_k": {"100 K": 0.0476, "150 K": 0.144, "200 K": 0.282, "250 K": 0.447, "300 K": 0.624, "400 K": 0.967, "500 K": 1.26, "600 K": 1.49}, "vibrational_entropy_at_300_k_j_per_k_and_mole_of_atoms": 2.86, "zero_point_energy_mev_per_atom": 212.0}, "vibrations": {"method": "Our sums over the same harmonic r²SCAN+rVV10 modes and Allen–Feldman diffusivities of our DFT code, with the cells pooled. A participation ratio is 1 where all atoms share a mode's energy equally.", "known_error": "They weren't checked against measurements. In four cells of various glasses, VASP's wavenumbers agreed within about 5 cm⁻¹ (root mean square). So small a cell describes the lowest band poorly, and overstates a localised mode's participation ratio.", "columns": ["per cent of the modes", "their mean diffusivity in mm²/s", "per cent of the conductivity at 300 K", "their mean participation ratio at Γ"], "by_wavenumber_per_cm": {"0 to 200": [0.5, 6.757, 12.0, 0.06], "200 to 400": [4.4, 2.111, 28.5, 0.39], "400 to 600": [10.8, 1.089, 26.9, 0.45], "600 to 800": [14.0, 0.881, 19.1, 0.48], "800 to 1000": [13.4, 0.698, 8.9, 0.45], "1000 to 1200": [16.9, 0.376, 3.4, 0.4], "1200 to 1400": [21.1, 0.186, 1.2, 0.34], "1400 to 1600": [10.4, 0.059, 0.1, 0.14], "1600 to 1800": [2.0, 0.012, 0.0, 0.04], "1800 to 2000": [0.1, 0.0, 0.0, 0.02], "2200 to 2400": [0.1, 0.0, 0.0, 0.01], "2600 to 2800": [0.1, 0.0, 0.0, 0.01], "2800 to 3000": [0.2, 0.0, 0.0, 0.01], "3000 to 3200": [2.6, 0.003, 0.0, 0.01], "3200 to 3400": [2.4, 0.003, 0.0, 0.01], "3400 to 3600": [0.8, 0.0, 0.0, 0.01]}}, "notes_on_the_results": {"remarks": ["2 of the 6 melts ended with crystallites or stacked layers, and are left out."]}, "run_times": ["r²SCAN+rVV10 relaxation, perturbation theory and Allen–Feldman sums in our DFT code, 4 runs (115 to 116 atoms): 237 to 375 s each on 16 vCPUs (AMD EPYC)."]}